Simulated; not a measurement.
{"subject": "Zn₂SnO₄ with Al on 6.25% of the Zn sites (1.5×10²¹ cm⁻³)", "series": ["Dopants on 6.25% of the Zn sites of Zn₂SnO₄ (1.5×10²¹ cm⁻³)", "Al on Zn in Zn₂SnO₄"], "host": {"name": "Zn₂SnO₄", "space_group": "P4_122", "conventional_vectors_ang": {"a": [6.133, 0.0, 0.0], "b": [0.0, 6.133, 0.0], "c": [0.0, 0.0, 8.615]}, "about": "Its lattice was relaxed beforehand in our DFT code, with r²SCAN. It's an inverse spinel with its octahedral Zn and Sn ordered.", "conduction_edge_at": "Γ", "valence_edge_at": "0.56 of the way from Γ to Z"}, "cell": {"about": "One neutral dopant in a periodic cell with the undoped lattice, so the dopants form an ordered array, all of them substitutional, with no pairs, clusters or compensating defects. It doesn't show whether so much can be dissolved, or how much of it would be active in a real sample. In particular, one neutral dopant can't form a negative DX centre by taking another's electron.", "formula": "Zn15Sn8O32Al", "nearest_dopants_apart_ang": 8.7, "vectors_ang": [[6.133, 6.133, 0.0], [-6.133, 6.133, 0.0], [0.0, 6.133, 8.615]]}, "structure": {"method": "r²SCAN in VASP 6.6.1 (our patched build), on a k-mesh of 3×3×3, through Γ, with our own optimiser. PBEsol first relaxed 12 starts with no symmetry in a cell of 56 atoms: the dopant on each of the 2 distinct sites, and on the best one or two, with its neighbours moved out or in, with a bond broken in either of two ways, and shaken. r²SCAN then relaxed the lowest few there, each with the symmetry that it nearly had, and the best once more with no symmetry and a bond stretched. A form with less symmetry is taken only if it's lower by about 0.03 eV. In r²SCAN, a dopant whose valence differs from the replaced atom's began with a moment, and unless one is given lost it, or was lower without it. A hybrid's own relaxation, which wasn't run, might trap a carrier that this leaves free.", "site": "Zn 4a, beside 6 O", "point_group": "2", "keeps_the_site's_symmetry": true, "dopant's_move_ang": 0.07, "bonds_ang": ["O 1.903", "O 1.903", "O 1.937", "O 1.937", "O 2.004", "O 2.004"], "the_replaced_atom's_bonds_ang": ["O 2.049", "O 2.049", "O 2.109", "O 2.109", "O 2.211", "O 2.211"], "atoms_near_the_dopant_ang": ["Al 0.000 0.000 0.000", "O -1.413 -1.274 0.015", "O 1.413 -1.274 -0.015", "O 0.026 0.122 -1.933", "O -0.026 0.122 1.933", "O 1.436 1.397 -0.058", "O -1.436 1.397 0.058", "Zn -1.383 -1.445 2.164", "Zn 1.383 -1.445 -2.164", "Sn -1.433 1.626 2.158", "Sn 1.433 1.626 -2.158", "Sn 3.060 -0.021 0.008", "Sn -3.060 -0.021 -0.008", "Zn -1.534 -2.977 -1.069", "Zn 1.534 -2.977 1.069", "O -2.904 0.120 2.058", "O 2.904 0.120 -2.058", "Zn 1.550 0.110 3.209", "Zn -1.550 0.110 -3.209", "Zn -1.545 3.111 -1.086", "Zn 1.545 3.111 1.086", "O -0.067 -2.999 2.206", "O 0.067 -2.999 -2.206", "O 3.204 0.125 2.070", "O -3.204 0.125 -2.070", "O -0.062 3.122 2.214", "O 0.062 3.122 -2.214"], "other_forms": [{"energy_over_it_eV": 0.45, "site": "Zn 4c, beside 4 O", "point_group": "2", "keeps_the_site's_symmetry": true, "dopant's_move_ang": 0.02, "bonds_ang": ["O 1.801", "O 1.801", "O 1.827", "O 1.827"]}]}, "lattice_strain": {"method": "r²SCAN in VASP 6.6.1 (our patched build): the doped cell's stress, less the undoped cell's and corrected for the plane waves' cutoff and the forces left on its atoms, over the host's stiffness. This is the strain that would free the cell, to first order, averaged over the dopant's orientations. It includes the free carriers' own effect. The bands below are at the undoped lattice, and the gap's further change is the undoped host's under this strain, in r²SCAN.", "known_error": "Against measured lattices, for 17 dopants in Si, Ge, diamond, GaAs, GaSb and two oxides, the median error in the strain over the dopants' density was 0.25 Å³, or 9%, with every sign right, which passed our check. In those oxides, Nb's in SrTiO₃ was 1% too large, and Sn's in In₂O₃ 37% too small. It has no layered host.", "mean_linear_strain_percent": -0.013, "by_axis_percent": {"across c": -0.098, "along c": 0.156}, "linear_strain_over_the_dopants'_density_ang3": -0.09, "gap's_further_change_eV": -0.004}, "bands": {"method": "Each method is a self-consistent run in VASP 6.6.1 (our patched build) on the structure above, with a Gaussian smearing of 0.08 eV and no spin–orbit coupling. Our own script unfolds its orbitals by projecting them on the host's Bloch states. A doped cell's band edge is where most of the weight of the host's edge state has gone, so the dopant's own states may lie in the gap beyond it. Where the dopant splits degenerate states, an edge or valley is the mean of those that fold onto one k-point of the cell. Changes are from the same cell with no dopant, and an edge's own shift is against the mean potential at the cores of the host's atoms beyond the dopant's neighbours. A share on an atom is that of the weight within all the atoms' spheres. Carriers count as free where over half of their orbital (or 35%, if that gives a whole number of them) lies on the host's few states nearest the edge, or nearly all on its nearest dozen, and the edge itself holds some. Two filled orbitals that share one such state evenly count as one. The plane waves reach 430 eV, with the PAW files Al_GW, O_GW, Sn_d and Zn_GW. The undoped host's Fermi surface for that many carriers comes from fine k-meshes of its primitive cell, in the same method, at 0 K, and gives the rigid bands' values. The unfolded band's shift and slope at one pair of k-points then give the values with the dopant, and those with the same carriers in a uniform background in its place. Those points lie away from the array's Bragg planes, on HSE06's surface for the nearest of 0.5, 1, 2 or 3 carriers in the cell. An ordered array also slows an orbital just by mixing in the host's states that it folds nearby, as a random alloy wouldn't. So the slope is divided by that which the same mixture of up to 14 of the nearest would have in the rigid bands. The Fermi level and the edges keep the array's repulsion between those states, except among nearly level ones, whose mean is taken. The optical mass is ne²/ε₀ωp², with ωp unscreened, so a measured plasma edge lies lower by about √ε∞. It has no enhancement by phonons. None of these functionals has the carriers' dynamical screening, which narrows a real doped crystal's gap, and only the hybrid has part of their exchange. The absorption edge is the lowest vertical transition that the carriers don't block, whether or not it's allowed, with no excitons or band tails. The band that holds no carriers is taken to shift as its edge does. The array folds host states near the conduction edge onto each other, and the dopant's self-consistent potential mixes them. The scattering potential is the root-mean-square matrix element between those that first become nearly level, about 1.69 eV from the edge and 0.81 Å⁻¹ apart, times the cell's volume. Where a second band is nearly level at the same wavevector, the mean includes the element with it too, which may be zero by symmetry. In the Born approximation the rate of scattering between them goes as its square. It isn't a mobility, and says nothing of scattering between other states. It's left out where the dopant mixes them strongly with further levels.", "known_error": "The masses missed our check against measured plasma energies: for 10 pairs of host and dopant, HSE06's median error was 32%, and the meta-GGAs' 19 to 34%. In HSE06, Mo in In₂O₃ got no mass, and counts as a miss. P in Ge was within 1%, Sn in In₂O₃ about 10% too light, C in GaAs 45% too heavy, and Nb in SrTiO₃ 65% too light. Two labs' masses for Al in ZnO themselves differ by a factor of 1.8. The rise of the absorption edge, or of the Fermi level over the valence edge, missed our check: for 10 donors in oxides and GaN, HSE06's was always above the measured one, by a median of 0.24 eV, or 82%, and the meta-GGAs' by 0.23 to 0.29 eV. It had the right order in 39 of the 41 pairs of one lab's samples that differ by over 0.05 eV. The gap's narrowing by carriers missed our check: for Si in β-Ga₂O₃ and Zn in GaAs, HSE06 gave only about 12% of that inferred from measurements, and the meta-GGAs about 5%. In our tests on F in ZnO and Al in Si, a cutoff of 620 eV with finer grids moved the meta-GGAs' change of gap, Fermi level and mass by at most 1%. For Al in 54 atoms of Si, a finer k-mesh moved HSE06's by 3%, 1% and under 1%. The array's shape matters. For 147 dopants in two shapes of cell, scaled to one concentration, r²SCAN's change of gap differed by a median of 0.012 eV (28% of it), and for one in ten by over 0.04 eV, or more than its own size. Between two shapes of cell, for 120 donors and acceptors in r²SCAN, the dopant's effect on the Fermi level differed by a median of 0.006 eV (2% of its depth), and for one in ten by over 0.04 eV (9%). Its effect on the mass differed by under 4% of the mass for nine in ten. ", "HSE06, a screened hybrid": {"k_mesh": "2×2×2, shifted off Γ", "spin": "It was run without spin.", "outcome": "Each dopant gives 1 free electron to the host's conduction band, or 1.5×10²¹ cm⁻³.", "undoped_gap_eV": 3.226, "gap_change_eV": -0.172, "conduction_edge": {"shift_eV": -0.23, "weight_kept_percent": 99, "on_the_dopant_percent": 1.0}, "valence_edge": {"shift_eV": -0.058, "weight_kept_percent": 83, "on_the_dopant_percent": 0.0, "split_between": [{"shift_eV": -0.438, "weight_percent": 12}, {"shift_eV": -0.048, "weight_percent": 48}, {"shift_eV": 0.04, "weight_percent": 26}]}, "free_electrons": {"with_the_dopant": {"fermi_level_above_the_conduction_edge_eV": 1.411, "fermi_level_above_the_valence_edge_eV": 4.465, "absorption_edge's_rise_eV": 1.237, "optical_mass_in_electron_masses": 0.447, "unscreened_plasma_energy_eV": 2.18}, "undoped_in_a_uniform_background": {"gap_change_eV": -0.165, "fermi_level_above_the_conduction_edge_eV": 1.439, "absorption_edge's_rise_eV": 1.273, "optical_mass_in_electron_masses": 0.436, "unscreened_plasma_energy_eV": 2.21}, "undoped_with_rigid_bands": {"fermi_level_above_the_conduction_edge_eV": 1.385, "absorption_edge's_rise_eV": 1.383, "optical_mass_in_electron_masses": 0.45, "optical_mass_by_axis": {"across c": 0.456, "along c": 0.439}, "unscreened_plasma_energy_eV": 2.17, "states_at_the_fermi_level_per_eV_cm3": 2.2e+21}}, "band_at_the_fermi_surface": {"slope_over_the_undoped_band's": 1.01, "with_only_the_seven_nearest_put_down_to_the_array": 1.01, "with_the_array's_own_slowing": 1.01, "weight_kept_percent": 99, "on_the_dopant_percent": 0.6, "mostly_in_its_shell": "s", "on_the_replaced_atom_when_undoped_percent": 1.1}, "scattering_potential_for_electrons_eV_ang3": 12.0}, "r²SCAN, a meta-GGA": {"k_mesh": "4×4×4, shifted off Γ", "spin": "It was run without spin.", "outcome": "Each dopant gives 1 free electron to the host's conduction band, or 1.5×10²¹ cm⁻³.", "undoped_gap_eV": 2.006, "gap_change_eV": -0.002, "conduction_edge": {"shift_eV": -0.085, "weight_kept_percent": 100, "on_the_dopant_percent": 1.0}, "valence_edge": {"shift_eV": -0.083, "weight_kept_percent": 87, "on_the_dopant_percent": 0.1, "split_between": [{"shift_eV": -0.462, "weight_percent": 12}, {"shift_eV": -0.054, "weight_percent": 45}, {"shift_eV": 0.034, "weight_percent": 29}]}, "free_electrons": {"with_the_dopant": {"fermi_level_above_the_conduction_edge_eV": 1.36, "fermi_level_above_the_valence_edge_eV": 3.364, "absorption_edge's_rise_eV": 1.351, "optical_mass_in_electron_masses": 0.477, "unscreened_plasma_energy_eV": 2.11}, "undoped_in_a_uniform_background": {"gap_change_eV": -0.021, "fermi_level_above_the_conduction_edge_eV": 1.388, "absorption_edge's_rise_eV": 1.361, "optical_mass_in_electron_masses": 0.465, "unscreened_plasma_energy_eV": 2.14}, "undoped_with_rigid_bands": {"fermi_level_above_the_conduction_edge_eV": 1.38, "absorption_edge's_rise_eV": 1.374, "optical_mass_in_electron_masses": 0.467, "optical_mass_by_axis": {"across c": 0.473, "along c": 0.455}, "unscreened_plasma_energy_eV": 2.13, "states_at_the_fermi_level_per_eV_cm3": 2.2e+21}, "rigid_bands'_change_with_spin_orbit_coupling": {"fermi_level's_depth_eV": 0.0, "optical_mass_percent": 0}}, "band_at_the_fermi_surface": {"slope_over_the_undoped_band's": 0.98, "with_only_the_seven_nearest_put_down_to_the_array": 0.98, "with_the_array's_own_slowing": 0.98, "weight_kept_percent": 98, "on_the_dopant_percent": 0.5, "mostly_in_its_shell": "s", "on_the_replaced_atom_when_undoped_percent": 1.1}, "scattering_potential_for_electrons_eV_ang3": 10.0}, "TASK, a meta-GGA made for band gaps": {"k_mesh": "4×4×4, shifted off Γ", "spin": "It was run without spin.", "outcome": "Each dopant gives 1 free electron to the host's conduction band, or 1.5×10²¹ cm⁻³.", "undoped_gap_eV": 2.892, "gap_change_eV": -0.033, "conduction_edge": {"shift_eV": -0.125, "weight_kept_percent": 99, "on_the_dopant_percent": 0.8}, "valence_edge": {"shift_eV": -0.092, "weight_kept_percent": 88, "on_the_dopant_percent": 0.0, "split_between": [{"shift_eV": -0.485, "weight_percent": 12}, {"shift_eV": -0.064, "weight_percent": 44}, {"shift_eV": 0.032, "weight_percent": 30}]}, "free_electrons": {"with_the_dopant": {"fermi_level_above_the_conduction_edge_eV": 1.265, "fermi_level_above_the_valence_edge_eV": 4.123, "absorption_edge's_rise_eV": 1.223, "optical_mass_in_electron_masses": 0.492, "unscreened_plasma_energy_eV": 2.08}, "undoped_in_a_uniform_background": {"gap_change_eV": -0.055, "fermi_level_above_the_conduction_edge_eV": 1.301, "absorption_edge's_rise_eV": 1.237, "optical_mass_in_electron_masses": 0.477, "unscreened_plasma_energy_eV": 2.11}, "undoped_with_rigid_bands": {"fermi_level_above_the_conduction_edge_eV": 1.286, "absorption_edge's_rise_eV": 1.278, "optical_mass_in_electron_masses": 0.483, "optical_mass_by_axis": {"across c": 0.489, "along c": 0.472}, "unscreened_plasma_energy_eV": 2.1, "states_at_the_fermi_level_per_eV_cm3": 2.3e+21}}, "band_at_the_fermi_surface": {"slope_over_the_undoped_band's": 0.98, "with_only_the_seven_nearest_put_down_to_the_array": 0.98, "with_the_array's_own_slowing": 0.97, "weight_kept_percent": 98, "on_the_dopant_percent": 0.4, "on_the_replaced_atom_when_undoped_percent": 0.9}, "scattering_potential_for_electrons_eV_ang3": 13.0}, "LAK, a meta-GGA made for gaps and bonding": {"k_mesh": "4×4×4, shifted off Γ", "spin": "It was run without spin.", "outcome": "Each dopant gives 1 free electron to the host's conduction band, or 1.5×10²¹ cm⁻³.", "undoped_gap_eV": 2.263, "gap_change_eV": 0.001, "conduction_edge": {"shift_eV": -0.081, "weight_kept_percent": 100, "on_the_dopant_percent": 1.1}, "valence_edge": {"shift_eV": -0.082, "weight_kept_percent": 87, "on_the_dopant_percent": 0.1, "split_between": [{"shift_eV": -0.463, "weight_percent": 12}, {"shift_eV": -0.053, "weight_percent": 45}, {"shift_eV": 0.036, "weight_percent": 29}]}, "free_electrons": {"with_the_dopant": {"fermi_level_above_the_conduction_edge_eV": 1.342, "fermi_level_above_the_valence_edge_eV": 3.606, "absorption_edge's_rise_eV": 1.336, "optical_mass_in_electron_masses": 0.472, "unscreened_plasma_energy_eV": 2.12}, "undoped_in_a_uniform_background": {"gap_change_eV": -0.008, "fermi_level_above_the_conduction_edge_eV": 1.366, "absorption_edge's_rise_eV": 1.351, "optical_mass_in_electron_masses": 0.461, "unscreened_plasma_energy_eV": 2.15}, "undoped_with_rigid_bands": {"fermi_level_above_the_conduction_edge_eV": 1.361, "absorption_edge's_rise_eV": 1.355, "optical_mass_in_electron_masses": 0.463, "optical_mass_by_axis": {"across c": 0.469, "along c": 0.45}, "unscreened_plasma_energy_eV": 2.14, "states_at_the_fermi_level_per_eV_cm3": 2.2e+21}}, "band_at_the_fermi_surface": {"slope_over_the_undoped_band's": 0.98, "with_only_the_seven_nearest_put_down_to_the_array": 0.98, "with_the_array's_own_slowing": 0.98, "weight_kept_percent": 99, "on_the_dopant_percent": 0.6, "mostly_in_its_shell": "s", "on_the_replaced_atom_when_undoped_percent": 1.1}, "scattering_potential_for_electrons_eV_ang3": 10.0}, "agreement": "The methods agree on the number of free carriers. At the undoped lattice the gap narrows in HSE06 and TASK, and changes by no more than 0.01 eV in r²SCAN and LAK. Against the rigid bands', the optical mass changes by no more than 8% in HSE06, r²SCAN, TASK and LAK."}, "run_times": ["PBEsol relaxation of a doped cell in VASP, 12 runs (56 atoms): 204 to 831 s each on 8 vCPUs (AMD EPYC, Intel Xeon).", "r²SCAN relaxation of a doped cell in VASP, 3 runs (56 atoms): 984 to 2,651 s each on 32 vCPUs (AMD EPYC, Intel Xeon).", "r²SCAN bands of the doped cell in VASP (56 atoms): 1,825 s on 32 vCPUs (AMD EPYC).", "r²SCAN stress of the doped cell in VASP (56 atoms): 1,442 s on 32 vCPUs (Intel Xeon).", "r²SCAN stress of the undoped cell in VASP (56 atoms): 788 s on 32 vCPUs (AMD EPYC).", "r²SCAN bands of the undoped cell in VASP (56 atoms): 653 s on 32 vCPUs (AMD EPYC).", "r²SCAN bands of the undoped cell with carriers in a uniform background in VASP (56 atoms): 586 s on 32 vCPUs (Intel Xeon).", "TASK bands of the doped cell in VASP (56 atoms): 872 s on 32 vCPUs (Intel Xeon).", "TASK bands of the undoped cell in VASP (56 atoms): 487 s on 32 vCPUs (AMD EPYC).", "TASK bands of the undoped cell with carriers in a uniform background in VASP (56 atoms): 807 s on 32 vCPUs (Intel Xeon).", "LAK bands of the doped cell in VASP (56 atoms): 499 s on 32 vCPUs (AMD EPYC).", "LAK bands of the undoped cell in VASP (56 atoms): 460 s on 32 vCPUs (AMD EPYC).", "LAK bands of the undoped cell with carriers in a uniform background in VASP (56 atoms): 578 s on 32 vCPUs (Intel Xeon).", "HSE06 bands of the doped cell in VASP (56 atoms): 3,426 s on 32 vCPUs (AMD EPYC).", "HSE06 bands of the undoped cell in VASP (56 atoms): 4,533 s on 32 vCPUs (AMD EPYC).", "HSE06 bands of the undoped cell with carriers in a uniform background in VASP (56 atoms): 3,535 s on 32 vCPUs (Intel Xeon)."]}